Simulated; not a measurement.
{"material": "amorphous SiO₂/largely crystalline HfO₂ with an oxide layer of 75% Na and 25% Ta", "family": "dipole layers between amorphous silica and largely crystalline hafnia", "design": {"dopant": "Na", "codopant": "Ta", "share": 25}, "added_cations_1e14_per_cm2": {"Na": 5.44, "Ta": 1.81}, "method": "Learned potentials made this structure. NEP89 quenched the two films, and PET-MAD relaxed them, and then, with every mass set to 25 u, melted the middle of the stack at 5000 K, held it at 3200 K for 4.5 ps, cooled it to 1400 K in 9 ps and then to 100 K, and relaxed it. r²SCAN at 500 eV (PAW, Γ point, dipole correction) then relaxed it for up to 12 steps, towards 0.12 eV/Å. Atoms tagged 0 stayed where the potentials put them, and those tagged 2 moved as one body. The undoped stacks' and crystalline oxides' values were calculated beforehand in the DFT code, with the same PAW files. A threshold shift is the vacuum step of a blank, which is the same stack with a layer of HfO₂, less this stack's.", "check_against_measurements": "This method missed its check: for six elements, differences between mean shifts were 0.32 V off, where 0.25 was allowed and predicting no change gives 0.44. That supports a large change's direction, and not its size. The other quantities are unchecked. No measured shift was compared for Na.", "limits": "There is no silicon channel, gate metal or fixed charge, and the layer was put at the interface by hand. The potentials have no explicit long-range electrostatics. PET-MAD's energies favour large dipoles more than r²SCAN's do, so it probably exaggerates differences between layers. The slab's free faces can set its gap. The melt's height is fixed by an assumed volume for each oxide, which the added thickness mostly repeats.", "note": "This is one small glass. Its step scatters from glass to glass by 0.6 to 1.2 V, depending on the layer, so only the mean of many is a prediction. A state's shares are as the DFT code divides it among the atoms, and another division would give other shares.", "zero_of_the_shifts": "The blank only adds HfO₂ to HfO₂, which should shift nothing, yet its vacuum step lies 0.26 ± 0.05 V from that of the stack with no layer, for an unknown cause. So the zero of these shifts is unsure by about that much, and those from the blank were mostly more negative than the measured ones.", "threshold_shift_of_all_cells_V": {"mean": -1.334, "standard_error": 0.088, "cells": 127, "mean_from_the_stack_with_no_layer": -1.066}, "r2SCAN": {"vacuum_step_hafnia_less_silica_eV": 0.73, "slab_gap_eV": 3.486, "highest_filled_state_shares": {"O": 0.94, "Si": 0.0, "Hf": 0.04, "Na": 0.02, "Ta": 0.0}, "lowest_empty_state_shares": {"O": 0.7, "Si": 0.25, "Hf": 0.0, "Na": 0.05, "Ta": 0.0}, "threshold_shift_V": -2.081, "largest_force_left_eV_per_angstrom": 0.086, "dopants": {"Na": {"effective_coordination_number": 4.08, "oxygen_bond_angstrom": 2.39, "share_of_its_oxygens_on_Si": 0.45, "share_of_its_oxygens_on_Hf": 0.5}, "Ta": {"effective_coordination_number": 4.4, "oxygen_bond_angstrom": 1.915, "share_of_its_oxygens_on_Si": 0.22, "share_of_its_oxygens_on_Hf": 0.56}}, "Si_O_Si_bridges": 46, "oxygens_on_one_Si": 4, "O_O_bonds": 0}, "structure_from_the_learned_potentials": {"cell_angstrom": [10.5, 10.5, 28.0], "elements": "O O O O Si O O Si O Si O Si O O O O O Si Si O O Si Si Si O Si O O O Si O O O Si Si O O O Si O Si O O Si O Si O O Si O O O O O Si O O O O O O Si O Si Si O O O Si O O Si O O Hf O O O O O Hf O Hf Hf O O O Hf Hf O Hf Hf O O Hf Hf O O O O O O O O O Hf O O Hf Hf O O O O O O O Hf O O O Hf Hf Hf O Hf Hf O O O Hf O O O Hf O O O Hf O Hf O Hf O O Na O O O O Ta O Ta Na O O Na Na Na Na", "tags": "1110101011001110101010100111111101010000011100000000000110011100111100011122121222121121222221111111221212212122121121211121112222122112211121221111111111111111", "positions_angstrom": [[2.406, 5.484, 11.463], [7.821, 8.321, 9.538], [9.782, 2.143, 11.94], [5.884, 2.443, 5.377], [0.729, 1.5, 11.524], [0.564, 1.267, 5.292], [7.243, 1.567, 11.892], [8.22, 1.629, 8.177], [8.626, 5.921, 9.273], [2.976, 5.9, 10.009], [4.979, 0.571, 7.142], [3.121, 4.092, 7.56], [6.652, 9.382, 11.636], [0.356, 8.725, 9.772], [1.038, 7.688, 12.204], [8.508, 2.124, 5.137], [9.192, 8.874, 11.795], [9.2, 8.319, 5.754], [1.551, 8.179, 8.857], [8.0, 7.351, 5.148], [5.7, 1.124, 9.551], [5.835, 0.018, 8.395], [7.786, 8.348, 11.169], [1.862, 1.843, 8.654], [3.276, 1.653, 5.508], [4.265, 8.011, 8.868], [8.491, 2.083, 9.661], [3.422, 4.734, 9.005], [10.177, 5.626, 11.374], [1.005, 6.011, 12.217], [8.033, 4.093, 11.183], [1.73, 6.619, 9.27], [7.012, 6.582, 7.425], [8.645, 5.579, 10.886], [3.934, 6.487, 6.046], [2.963, 8.916, 9.195], [9.583, 1.3, 7.374], [5.411, 6.386, 5.352], [4.66, 1.943, 6.326], [0.157, 7.94, 5.105], [6.974, 6.236, 5.824], [0.808, 10.379, 11.686], [3.21, 1.643, 9.561], [8.372, 2.472, 11.22], [1.915, 0.639, 7.562], [9.534, 1.0, 5.77], [1.792, 3.168, 7.692], [2.84, 7.321, 5.187], [8.152, 7.243, 8.385], [7.395, 0.229, 7.989], [2.162, 9.77, 5.301], [4.149, 7.168, 7.488], [7.429, 4.682, 5.505], [3.195, 5.057, 6.272], [1.643, 8.293, 5.684], [4.716, 0.728, 11.81], [4.293, 6.889, 10.066], [9.048, 9.944, 5.503], [7.467, 2.858, 7.419], [7.702, 6.744, 11.591], [4.805, 3.256, 10.964], [6.229, 0.344, 12.327], [4.41, 3.12, 7.416], [1.981, 0.748, 5.917], [4.534, 1.772, 10.524], [0.801, 1.857, 9.903], [5.504, 8.999, 8.75], [1.777, 2.044, 12.656], [7.337, 3.072, 5.811], [9.196, 7.953, 7.357], [1.437, 8.235, 7.281], [0.258, 8.909, 11.395], [5.604, 3.384, 17.197], [1.909, 1.153, 16.733], [2.174, 0.625, 22.467], [0.421, 7.023, 22.892], [7.335, 8.302, 15.495], [2.177, 9.871, 20.883], [7.284, 0.77, 19.022], [5.675, 9.879, 20.88], [9.173, 0.626, 22.465], [5.674, 7.352, 21.08], [9.155, 10.226, 18.795], [5.674, 0.628, 22.464], [6.065, 6.093, 16.95], [9.057, 1.341, 17.158], [5.674, 2.102, 21.074], [5.787, 9.548, 15.447], [7.425, 8.465, 21.363], [7.425, 4.583, 22.836], [5.674, 5.878, 22.468], [0.426, 3.211, 21.365], [3.925, 4.582, 22.84], [0.373, 3.458, 19.226], [7.234, 2.098, 17.584], [0.397, 2.343, 17.497], [9.08, 6.443, 17.275], [1.072, 5.236, 13.603], [0.382, 8.76, 19.287], [0.598, 6.018, 18.817], [0.424, 4.581, 22.837], [9.175, 7.347, 21.071], [0.453, 0.762, 18.849], [7.427, 7.025, 22.89], [7.488, 8.763, 19.214], [7.425, 3.215, 21.363], [2.174, 7.344, 21.077], [9.301, 9.003, 17.236], [3.923, 8.463, 21.367], [9.176, 5.004, 18.76], [7.424, 9.833, 22.838], [0.423, 9.83, 22.834], [7.577, 3.484, 19.03], [2.174, 2.094, 21.076], [3.853, 8.878, 19.311], [5.659, 8.767, 17.39], [3.922, 7.024, 22.895], [5.661, 4.969, 18.584], [9.175, 2.097, 21.076], [4.303, 8.565, 14.914], [3.867, 5.95, 18.592], [2.308, 4.814, 18.851], [3.924, 3.214, 21.365], [7.372, 7.533, 17.5], [1.013, 10.434, 14.49], [2.155, 9.985, 18.693], [2.174, 5.874, 22.469], [5.674, 4.63, 20.882], [3.924, 1.774, 22.891], [3.926, 9.832, 22.84], [3.824, 2.289, 17.171], [7.423, 1.776, 22.889], [9.172, 9.874, 20.88], [3.91, 3.42, 19.197], [5.493, 10.084, 18.799], [9.175, 4.624, 20.879], [0.424, 1.772, 22.895], [7.392, 6.017, 19.094], [0.293, 7.594, 17.549], [1.943, 8.719, 17.181], [9.174, 5.877, 22.463], [2.204, 3.636, 17.223], [0.425, 8.46, 21.362], [2.176, 4.623, 20.884], [9.685, 4.013, 16.976], [2.128, 8.479, 14.752], [8.939, 5.318, 14.499], [6.388, 0.204, 13.896], [0.883, 6.421, 15.943], [5.762, 0.807, 16.87], [1.775, 1.563, 14.656], [3.792, 0.782, 18.526], [10.452, 4.9, 15.288], [6.005, 4.086, 9.27], [3.574, 2.08, 15.065], [0.506, 2.888, 15.166], [6.878, 6.205, 14.686], [3.934, 7.425, 16.941], [9.225, 9.784, 15.069], [3.491, 3.659, 12.74]]}, "structure_after_r2SCAN": {"cell_angstrom": [10.5, 10.5, 28.0], "elements": "O O O O Si O O Si O Si O Si O O O O O Si Si O O Si Si Si O Si O O O Si O O O Si Si O O O Si O Si O O Si O Si O O Si O O O O O Si O O O O O O Si O Si Si O O O Si O O Si O O Hf O O O O O Hf O Hf Hf O O O Hf Hf O Hf Hf O O Hf Hf O O O O O O O O O Hf O O Hf Hf O O O O O O O Hf O O O Hf Hf Hf O Hf Hf O O O Hf O O O Hf O O O Hf O Hf O Hf O O Na O O O O Ta O Ta Na O O Na Na Na Na", "tags": "1110101011001110101010100111111101010000011100000000000110011100111100011122121222121121222221111111221212212122121121211121112222122112211121221111111111111111", "positions_angstrom": [[2.401, 5.536, 11.478], [7.799, 8.347, 9.507], [9.713, 2.123, 11.894], [5.884, 2.443, 5.377], [0.682, 1.552, 11.466], [0.564, 1.267, 5.292], [7.161, 1.66, 11.791], [8.22, 1.629, 8.177], [8.622, 5.939, 9.271], [2.975, 5.908, 10.02], [4.979, 0.571, 7.142], [3.121, 4.092, 7.56], [6.652, 9.452, 11.627], [0.33, 8.76, 9.71], [1.029, 7.776, 12.136], [8.508, 2.124, 5.137], [9.185, 8.972, 11.721], [9.2, 8.319, 5.754], [1.553, 8.191, 8.855], [8.0, 7.351, 5.148], [5.674, 1.139, 9.528], [5.835, 0.018, 8.395], [7.779, 8.414, 11.138], [1.862, 1.843, 8.654], [3.276, 1.653, 5.508], [4.262, 8.01, 8.87], [8.475, 2.148, 9.631], [3.403, 4.743, 9.0], [10.2, 5.689, 11.315], [1.001, 6.104, 12.194], [8.031, 4.156, 11.171], [1.739, 6.637, 9.268], [7.012, 6.582, 7.425], [8.653, 5.64, 10.899], [3.934, 6.487, 6.046], [2.964, 8.922, 9.194], [9.583, 1.3, 7.374], [5.411, 6.386, 5.352], [4.66, 1.943, 6.326], [0.157, 7.94, 5.105], [6.974, 6.236, 5.824], [0.851, 10.435, 11.592], [3.187, 1.636, 9.562], [8.336, 2.535, 11.187], [1.915, 0.639, 7.562], [9.534, 1.0, 5.77], [1.792, 3.168, 7.692], [2.84, 7.321, 5.187], [8.152, 7.243, 8.385], [7.395, 0.229, 7.989], [2.162, 9.77, 5.301], [4.149, 7.168, 7.488], [7.429, 4.682, 5.505], [3.195, 5.057, 6.272], [1.643, 8.293, 5.684], [4.674, 0.743, 11.772], [4.303, 6.885, 10.056], [9.048, 9.944, 5.503], [7.467, 2.858, 7.419], [7.704, 6.818, 11.563], [4.764, 3.279, 10.939], [6.202, 0.427, 12.28], [4.41, 3.12, 7.416], [1.981, 0.748, 5.917], [4.51, 1.793, 10.508], [0.756, 1.896, 9.844], [5.498, 9.001, 8.735], [1.678, 2.208, 12.552], [7.337, 3.072, 5.811], [9.196, 7.953, 7.357], [1.437, 8.235, 7.281], [0.25, 8.983, 11.33], [5.086, 3.816, 16.983], [1.424, 1.529, 16.596], [1.632, 1.116, 22.234], [-0.121, 7.514, 22.658], [6.786, 8.618, 15.31], [1.635, 10.363, 20.65], [6.753, 1.249, 18.82], [5.132, 10.37, 20.646], [8.631, 1.117, 22.232], [5.132, 7.843, 20.847], [8.623, 10.682, 18.57], [5.132, 1.12, 22.231], [5.543, 6.49, 16.723], [8.539, 1.79, 16.947], [5.132, 2.593, 20.841], [5.307, 9.955, 15.29], [6.883, 8.957, 21.13], [6.882, 5.074, 22.603], [5.132, 6.369, 22.235], [-0.117, 3.702, 21.132], [3.383, 5.074, 22.607], [-0.171, 3.931, 18.996], [6.717, 2.536, 17.37], [-0.123, 2.77, 17.318], [8.544, 6.885, 17.038], [1.002, 5.406, 13.611], [-0.162, 9.229, 19.038], [0.062, 6.489, 18.577], [-0.118, 5.072, 22.604], [8.632, 7.838, 20.838], [-0.083, 1.228, 18.658], [6.885, 7.517, 22.657], [6.947, 9.247, 18.982], [6.883, 3.706, 21.13], [1.632, 7.835, 20.844], [8.756, 9.465, 17.001], [3.381, 8.955, 21.134], [8.648, 5.464, 18.531], [6.882, 10.324, 22.605], [-0.12, 10.322, 22.601], [7.056, 3.957, 18.779], [1.632, 2.585, 20.843], [3.316, 9.346, 19.07], [5.111, 9.174, 17.18], [3.38, 7.515, 22.662], [5.13, 5.413, 18.365], [8.633, 2.588, 20.843], [3.767, 9.16, 14.634], [3.331, 6.403, 18.346], [1.762, 5.294, 18.618], [3.381, 3.706, 21.132], [6.832, 7.958, 17.309], [0.485, 10.796, 14.324], [1.635, 10.445, 18.458], [1.632, 6.366, 22.236], [5.131, 5.121, 20.648], [3.381, 2.265, 22.658], [3.383, 10.324, 22.607], [3.325, 2.753, 17.019], [6.881, 2.267, 22.656], [8.63, 10.366, 20.647], [3.365, 3.895, 18.952], [4.974, 10.526, 18.581], [8.633, 5.115, 20.646], [-0.118, 2.264, 22.662], [6.856, 6.482, 18.883], [-0.249, 8.066, 17.311], [1.418, 9.159, 16.954], [8.632, 6.368, 22.23], [1.645, 4.081, 16.986], [-0.117, 8.952, 21.129], [1.634, 5.114, 20.651], [9.215, 4.458, 16.733], [1.604, 8.838, 14.559], [8.715, 5.623, 14.124], [6.376, 0.439, 13.848], [0.393, 6.869, 15.72], [5.262, 1.223, 16.653], [1.325, 1.874, 14.582], [3.296, 1.249, 18.352], [10.123, 5.253, 15.11], [6.03, 4.114, 9.319], [3.134, 2.484, 14.94], [0.027, 3.191, 14.963], [6.688, 6.491, 14.615], [3.396, 7.853, 16.679], [8.609, 10.321, 14.866], [3.536, 3.56, 12.859]]}, "run_times": ["melt and quench of 2 cells with the learned potential PET-MAD, 64 runs (160 atoms): 1,994 to 6,026 s each on 4 vCPUs (AMD EPYC, Intel Xeon).", "r²SCAN relaxation, 127 runs (160 atoms): 106 to 1,113 s each on 16 vCPUs (AMD EPYC, Intel Xeon).", "HSE06 single point, 4 runs (160 atoms): 590 to 739 s each on 16 vCPUs (AMD EPYC, Intel Xeon)."]}